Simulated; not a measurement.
{"formula": "TaRh3", "space_group": "Pm-3m", "property": "relaxed structure and ground state", "method": {"name": "PBE+D3", "program": "dft", "in_general": "The crystal is relaxed with density functional theory in a plane-wave PAW code, using PBE+D3, with spin. That is PBE, a GGA functional, with the D3(BJ) correction for dispersion forces. DFT starts from a learned potential's guess (PET-MAD or PET-OMat) where that lies near the starting structure, and from the starting structure too where the guess goes far. A few collinear magnetic orders are tried wherever a moment survives, and the relaxation keeps the starting symmetry unless such an order lowers it. All this is at 0 K, for perfectly ordered crystals, without zero-point energy, spin–orbit coupling or a Hubbard U."}, "structure": {"cell": {"a": 3.856}, "sites": [["Ta", "1a", 0, 0, 0], ["Rh", "3c", 0, 0.5, 0.5]], "relaxed_in": "PBE+D3", "starting_structure": "a measured one from the Crystallography Open Database", "before_relaxation": {"space_group": "Pm-3m", "cell": {"a": 3.86}, "sites": [["Ta", "1a", 0, 0, 0], ["Rh", "3c", 0, 0.5, 0.5]]}}, "values": {"volume_Å3_per_atom": 14.33, "density_g_per_cm3": 14.19, "formation_energy_eV_per_atom": -0.626, "band_gap_eV": 0.0, "magnetic_order": "none"}, "measured": ["Measured at an unlisted temperature: a = 3.860 Å (Transactions of the American Institute of Mining, Metallurgical and Petroleum Engineers 215, 976, 1959; COD 1537859). The relaxed volume is 0.3% smaller."], "notes_on_the_results": {"notes": ["Relaxed TaRh₃: space group Pm-3m, 4 atoms in the primitive cell, 14.33 Å³ per atom, 14.19 g/cm³", "Neighbours: Ta has 12 Rh at 2.73 Å [cuboctahedron]. Rh has 4 Ta at 2.73 Å and 8 Rh at 2.73 Å [cuboctahedron]. The shortest Ta–Ta distance is 3.86 Å.", "Formation energy: −0.626 eV per atom, from bcc Ta (space group Im-3m) and fcc Rh (space group Fm-3m).", "Magnetism: no moments. No lower state came from starting with parallel spins.", "Band gap (PBE+D3): none, so it is a metal. The density of states at the Fermi level, averaged over about 0.1 eV, is 0.50 per eV per atom."]}, "run_times": {"this_calculation": ["PBE+D3 single point, 4 runs (4 atoms): from 4 s (9×9×9 k-mesh, light settings) to 5 s (9×9×9 k-mesh, spin-polarised, light settings) on 4 vCPUs, summing to 18 s.", "PBE+D3 relaxation, 2 runs (4 atoms): 5 s (686 k-points, 5 steps) and 8 s (3,456 k-points, 4 steps) on 4 vCPUs (AMD EPYC).", "PBE+D3 single point with band energies (4 atoms, 686 k-points, bands at 140 k-points): 6 s on 4 vCPUs (AMD EPYC).", "s-dftd3, D3 dispersion energies at several volumes (4 atoms): 1 s on 4 vCPUs (AMD EPYC).", "Together these used 2.5 vCPU-minutes."]}}